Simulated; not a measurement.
{"formula": "Mg2FePd9", "space_group": "P4/mmm", "property": "relaxed structure and formation energy", "method": {"name": "r²SCAN", "program": "dft", "known_error": "On magnetic metals in our tests, it missed measured formation enthalpies by 0.08 eV per atom and volumes by 2% on average. Its competing phases and elements may have used any of our builds. Put on one zero, their energies agreed within 0.13 meV per atom in nine of ten, but about one magnetic run in fifty ended in another state."}, "notes": ["A learned potential took the relaxation's first steps, and DFT finished it. No distortion of lower symmetry was looked for, except any that an order of spins or orbitals brings, so the crystal may be unstable against one.", "The hull is built from a list of measured and predicted phases of these elements, in the same method. Most of those were relaxed by a learned potential and then loosely by DFT, which in a few left the potential's cell as it was.", "In our tests the cohesive energies of 22 transition metals missed by 0.4 eV per atom on average, and a compound carries its elements' errors in proportion.", "The states at the Fermi level are averaged over about 0.1 eV.", "A label such as Pd1 counts that element's sites, in the structure's order.", "The formation energy is relative to hcp Mg, ferromagnetic bcc Fe and fcc Pd (ferromagnetic in r²SCAN, unlike the real metal; the moments lower that metal by about 10 meV per Pd atom).", "Our list of phases has no other structure of this formula, so none was compared.", "r²SCAN puts the magnetic metals Cr, Fe and Co too low in energy beside many of their compounds, so one that has been made can seem unstable, most of all where that element is among its competing phases. In our tests, the formation energies of CoSb, Co₂P, Zr₂Co, HfCo₂, FeGe, FeSi and Cr₃Si lay about 0.1 to 0.2 eV per atom above measured ones, but those of Pt's alloys with Cr or Fe (CrPt₃, FePt, FePt₃ and Fe₃Pt) lay about as far below.", "r²SCAN can give a metal moments that are too large, or that the real one lacks, and can choose the wrong order."], "caution": "Some of these results are doubtful; see the notes after them.", "structure": {"cell": {"a": 3.912, "c": 11.696}, "sites": [["Mg", "2g", 0, 0, 0.3317], ["Fe", "1a", 0, 0, 0], ["Pd", "1c", 0.5, 0.5, 0], ["Pd", "2e", 0, 0.5, 0.5], ["Pd", "2h", 0.5, 0.5, 0.3293], ["Pd", "4i", 0, 0.5, 0.1595]], "relaxed_in": "r²SCAN", "before_relaxation": {"source": "a calculated one from the Alexandria database", "space_group": "P4/mmm", "cell": {"a": 3.943, "c": 11.82}, "sites": [["Mg", "2g", 0, 0, 0.3321], ["Fe", "1a", 0, 0, 0], ["Pd", "1c", 0.5, 0.5, 0], ["Pd", "2e", 0, 0.5, 0.5], ["Pd", "2h", 0.5, 0.5, 0.3296], ["Pd", "4i", 0, 0.5, 0.16]]}}, "values": {"formation_energy_eV_per_atom": -0.357, "energy_above_hull_meV_per_atom": 11, "cohesive_energy_eV_per_atom": 4.11, "band_gap_eV": 0.0, "states_at_fermi_level_per_eV_per_atom": 0.84, "unenhanced_sommerfeld_coefficient_mJ_per_K2_per_mol_of_atoms": 1.98, "density_g_per_cm3": 9.85, "volume_Å3_per_atom": 14.92, "magnetic_order": "ferromagnetic", "kind_of_order_is_decided_in_this_method": false, "net_moment_μB_per_formula_unit": 4.83, "dimensions_of_bonding": 3, "is_polar": false, "nearest_neighbours_Å": {"Fe–Pd": 2.7, "Pd–Pd": 2.7, "Mg–Pd": 2.77}, "neighbours": {"Mg": "12 Pd (4 at 2.77, 4 at 2.78 and 4 at 2.81 Å) [cuboctahedron]", "Fe": "12 Pd (8 at 2.70 and 4 at 2.77 Å) [cuboctahedron]", "Pd1": "8 Pd at 2.70 Å and 4 Fe at 2.77 Å [cuboctahedron]", "Pd2": "8 Pd (4 at 2.77 and 4 at 2.79 Å) and 4 Mg at 2.78 Å [cuboctahedron]", "Pd3": "4 Mg at 2.77 Å and 8 Pd at 2.79 Å [cuboctahedron]", "Pd4": "2 Fe at 2.70 Å, 8 Pd (2 at 2.70, 4 at 2.77 and 2 at 2.79 Å) and 2 Mg at 2.81 Å [cuboctahedron]"}, "shortest_distances_of_other_pairs_Å": {"Mg–Fe": 3.88, "Mg–Mg": 3.91, "Fe–Fe": 3.91}, "lowest_mixture_of_other_formulas": [{"formula": "MgPd3", "space_group": "I4/mmm", "share_of_atoms": 0.5, "formation_energy_eV_per_atom": -0.471, "structure_is_from": "the Materials Project"}, {"formula": "Fe2Pd7", "space_group": "Fmmm", "share_of_atoms": 0.375, "formation_energy_eV_per_atom": -0.157, "structure_is_by_analogy": true}, {"formula": "MgPd2", "space_group": "Pnma", "share_of_atoms": 0.125, "formation_energy_eV_per_atom": -0.587, "structure_is_from": "the Materials Project"}], "energy_above_that_mixture_meV_per_atom": 11}, "notes_on_the_results": {"notes": ["Another state ties with parallel spins, which are shown by convention.", "The magnetic order is undecided, since the lowest states are too close to rank with confidence."]}, "run_times": {"relaxation_and_ground_state": ["The learned potential PET-OMat, first guess at the structure, which DFT may not use (12 atoms): 9 s on 4 vCPUs (AMD EPYC).", "r²SCAN single point, 6 runs (12 atoms): from 14 s (243 k-points, light settings) to 33 s (256 k-points, spin-polarised, light settings) on 4 vCPUs (AMD EPYC), summing to 2.3 min.", "r²SCAN single point, 9 runs (spin-polarised): from 9 s (24 atoms, 100 k-points, light settings) to 61 s (48 atoms, 64 k-points, light settings) on 16 vCPUs (AMD EPYC), summing to 3.5 min.", "r²SCAN relaxation (12 atoms, 196 k-points, spin-polarised, 4 steps): 13 s on 16 vCPUs (AMD EPYC).", "r²SCAN single point with band energies (12 atoms, 648 k-points, bands at 126 k-points, spin-polarised): 18 s on 16 vCPUs (AMD EPYC).", "Together these used 75 vCPU-minutes."]}}